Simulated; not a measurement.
{"formula": "CoFeF4", "space_group": "Pnc2", "property": "Bader charges", "method": {"name": "r²SCAN+U (U = 2.3 eV on Co and 2.5 eV on Fe), with Bader's analysis of the density", "program": "our DFT code", "known_error": "In our tests on over 100 crystals, our DFT code's and VASP's mean charges of an element differed by 0.01 e in the median, and by about 0.3 e at most, in perchlorates, where our DFT code's match a calculation with all the electrons."}, "notes": ["A Bader charge is not an oxidation state: in a salt it's usually smaller, and in an alloy it also counts how the atoms share the space.", "Our own script averages the atoms' charges, and gives any maximum of the density on a bond between two like atoms of a non-metal or metalloid to those atoms.", "The remaining notes are on the crystal's structure and ground state.", "In our tests on five chlorides and bromides, the gap in r²SCAN with a U was up to 1.5 eV too narrow. We have tested no fluoride, whose gap may be several eV too narrow.", "r²SCAN+U can choose the wrong magnetic order, or give one to a crystal that really has none."], "structure": {"cell": {"a": 5.374, "b": 4.664, "c": 5.694}, "sites": [["Co", "2a", 0, 0, 0], ["Fe", "2b", 0.5, 0, 0.3009], ["F", "4c", 0.1635, 0.2331, 0.2651], ["F", "4c", 0.329, 0.7258, 0.5271]], "relaxed_in": "r²SCAN+U (U = 2.3 eV on Co and 2.5 eV on Fe)", "starting_structure": "a calculated one from the Alexandria database"}, "values": {"mean_charges_e": {"Co": 1.56, "Fe": 1.61, "F": -0.79}, "mean_basin_volumes_Å3": {"Co": 9.2, "Fe": 9.7, "F": 13.1}}, "ground_state": {"method": "r²SCAN+U", "program": "our DFT code", "energy_above_hull_meV_per_atom": 21, "magnetic_order": "antiferromagnetic"}, "notes_on_the_results": {"notes": ["The remaining notes are on the crystal's structure and ground state.", "Another structure of this formula, one built by analogy with a form of NaMnF₄, in space group P2_1/c, lies 20 meV per atom below the crystal."]}, "run_times": {"this_property": ["Our DFT code, r²SCAN+U single point with Bader charges (12 atoms, 256 k-points, spin-polarised): 41 s on 16 vCPUs (AMD EPYC)."]}}